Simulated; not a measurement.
{"formula": "Y2TiSnO7", "space_group": "Imma", "property": "Mössbauer parameters", "of": {"nucleus": "119Sn"}, "method": {"name": "r²SCAN", "program": "dft", "known_error": "In our tests its isomer shifts missed 27 measured ones by 0.12 mm/s on average, and its splittings were typically a quarter off, and too large for tin(II)."}, "notes": ["The parameters are for atoms at rest. Velocities are for the γ ray of 23.87 keV. The splitting has the sign of eQVzz, for the excited level's tabulated quadrupole moment Q of −132 mb (Stone, IAEA, INDC(NDS)-0833, 2021).", "The isomer shift is against CaSnO₃ or SnO₂, from the density at the nucleus by a straight line that is fitted to the measured shifts of 27 sites. How well it ranks similar crystals hasn't been tested.", "Spin–orbit coupling is left out, which can move the gradients at and beside Sn. In our tests it moved some heavy elements' by next to nothing, and Bi's in Bi₂Se₃ by over half.", "The remaining notes are on the crystal's structure and ground state.", "In a wide-gap oxide of Ti, V, Nb, Ta, Mo or W, the gap in r²SCAN is typically 0 to 15% below the measured edge of absorption, by our tests."], "values": {"sites": {"Sn": {"isomer_shift_mm_per_s": 0.12, "quadrupole_splitting_mm_per_s": -0.79, "Vzz_1e21_V_per_m2": 9.5, "asymmetry": 0.08, "Vzz_axis": "at 60° to its shortest bond (to O)"}}}, "structure": {"cell": {"a": 7.226, "b": 7.263, "c": 10.255}, "sites": [["Y", "4a", 0, 0, 0], ["Y", "4c", 0.25, 0.25, 0.25], ["Ti", "4b", 0, 0, 0.5], ["Sn", "4d", 0.25, 0.25, 0.75], ["O", "4e", 0, 0.25, 0.1265], ["O", "4e", 0, 0.25, 0.4303], ["O", "4e", 0, 0.25, 0.8435], ["O", "16j", 0.2039, 0.0354, 0.6246]], "relaxed_in": "r²SCAN", "starting_structure": "a calculated one from the Materials Project"}, "ground_state": {"method": "r²SCAN", "program": "dft", "energy_above_hull_meV_per_atom": 10, "magnetic_order": "none"}, "notes_on_the_results": {"notes": ["By Löwdin's projections, Sn's valence shell holds 0.81 s and 1.49 p electrons, of which the p orbital along the axis of Vzz holds 0.48 electrons, and the two across it 0.51 each on average. These counts move charge from anions to cations, so they compare only between sites with like neighbours, and to about 0.03 electron. In our tests an imbalance of under 0.2 electron followed the gradient poorly. In a few test crystals an s electron was worth about +3.6 mm/s of shift, and a p electron −0.4."]}, "run_times": {"this_property": ["r²SCAN single point with electric field gradients (22 atoms, 5×5×5 k-mesh): 18 s on 4 vCPUs (AMD EPYC).", "r²SCAN single point (22 atoms, 5×5×5 k-mesh): 30 s on 4 vCPUs (AMD EPYC).", "Together these used 3.2 vCPU-minutes."]}}